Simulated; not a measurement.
{"subject": "2H-WSe₂ with Ti on 12.5% of the W sites (2.0×10²¹ cm⁻³)", "series": ["Dopants on 12.5% of the W sites of 2H-WSe₂ (2.0×10²¹ cm⁻³)", "Ti on W in 2H-WSe₂"], "host": {"name": "2H-WSe₂", "space_group": "P6_3/mmc", "conventional_vectors_ang": {"a": [3.3, 0.0, 0.0], "b": [-1.65, 2.858, 0.0], "c": [0.0, 0.0, 13.151]}, "about": "Its lattice was relaxed beforehand in our DFT code, with r²SCAN+rVV10. It's the bulk layered crystal, and not a monolayer. Where the cell has several layers, only one holds a dopant.", "conduction_edge_at": "0.54 of the way from Γ to K", "valence_edge_at": "Γ"}, "cell": {"about": "One neutral dopant in a periodic cell with the undoped lattice, so the dopants form an ordered array, all of them substitutional, with no pairs, clusters or compensating defects. It doesn't show whether so much can be dissolved, or how much of it would be active in a real sample. In particular, one neutral dopant can't form a negative DX centre by taking another's electron.", "formula": "W7Se16Ti", "nearest_dopants_apart_ang": 6.6, "vectors_ang": [[6.6, 0.0, 0.0], [3.3, 5.716, 0.0], [0.0, 0.0, 13.151]]}, "structure": {"method": "r²SCAN+rVV10 in VASP 6.6.1 (our patched build), on a k-mesh of 4×4×4, shifted off Γ, with our own optimiser. PBEsol first relaxed 6 starts with no symmetry in a cell of 72 atoms: the dopant on its site, with its neighbours moved out or in, with a bond broken in either of two ways, and shaken. r²SCAN+rVV10 then relaxed the lowest few there, each with the symmetry that it nearly had, and the best once more with no symmetry and a bond stretched. The lowest, and up to three others that might be lower at this concentration, were then relaxed in this cell. A form with less symmetry is taken only if it's lower by about 0.03 eV. In r²SCAN+rVV10, a dopant whose valence differs from the replaced atom's began with a moment, and unless one is given lost it, or was lower without it. A hybrid's own relaxation, which wasn't run, might trap a carrier that this leaves free.", "site": "W site, beside 6 Se", "point_group": "-6m2", "keeps_the_site's_symmetry": true, "dopant's_move_ang": 0.0, "bonds_ang": ["Se 2.517", "Se 2.517", "Se 2.517", "Se 2.517", "Se 2.517", "Se 2.517"], "the_replaced_atom's_bonds_ang": ["Se 2.533", "Se 2.533", "Se 2.533", "Se 2.533", "Se 2.533", "Se 2.533"], "atoms_near_the_dopant_ang": ["Ti 0.000 0.000 0.000", "Se -1.652 -0.954 1.642", "Se -1.652 -0.954 -1.642", "Se 0.000 1.907 1.642", "Se 0.000 1.907 -1.642", "Se 1.652 -0.954 1.642", "Se 1.652 -0.954 -1.642"]}, "lattice_strain": {"method": "r²SCAN+rVV10 in VASP 6.6.1 (our patched build): the doped cell's stress, less the undoped cell's and corrected for the plane waves' cutoff and the forces left on its atoms, over the host's stiffness. This is the strain that would free the cell, to first order, averaged over the dopant's orientations. It includes the free carriers' own effect. The bands below are at the undoped lattice, and the gap's further change is the undoped host's under this strain, in r²SCAN+rVV10.", "known_error": "Against measured lattices, for 17 dopants in Si, Ge, diamond, GaAs, GaSb and two oxides, the median error in the strain over the dopants' density was 0.25 Å³, or 9%, with every sign right, which passed our check. In those oxides, Nb's in SrTiO₃ was 1% too large, and Sn's in In₂O₃ 37% too small. It has no layered host. ", "mean_linear_strain_percent": 0.157, "by_axis_percent": {"across c": 0.766, "along c": -1.06}, "linear_strain_over_the_dopants'_density_ang3": 0.78, "gap's_further_change_eV": -0.058}, "bands": {"method": "Each method is a self-consistent run in VASP 6.6.1 (our patched build) on the structure above, with a Gaussian smearing of 0.08 eV and no spin–orbit coupling. Our own script unfolds its orbitals by projecting them on the host's Bloch states. A doped cell's band edge is where most of the weight of the host's edge state has gone, so the dopant's own states may lie in the gap beyond it. Where the dopant splits degenerate states, an edge or valley is the mean of those that fold onto one k-point of the cell. Changes are from the same cell with no dopant, and an edge's own shift is against the mean potential at the cores of the host's atoms beyond the dopant's neighbours. A share on an atom is that of the weight within all the atoms' spheres. Carriers count as free where over half of their orbital (or 35%, if that gives a whole number of them) lies on the host's few states nearest the edge, or nearly all on its nearest dozen, and the edge itself holds some. Two filled orbitals that share one such state evenly count as one. The plane waves reach 330 eV, with the PAW files Se_GW, Ti_sv and W_sv. Levels are from the doped cell's valence edge, and their ranges are over the k-points that were run. The dopant's own are the states with over a quarter of their weight on it, within the energies that were looked at. For these levels, an edge that isn't well defined is taken as the undoped cell's, aligned by the potential at the cores, or, in a cell with no free carriers or partly filled band, as its lowest empty level, if that is higher.", "known_error": "Which of a dopant's carriers are bound, and its own levels, weren't checked against measurements, and one dopant in a cell can't be a mixture of charge states. Mo on 6.25% of In₂O₃'s In sites has no free electrons here in HSE06, though measured Mo-doped films have 2 to 5×10²⁰ cm⁻³. In our tests on F in ZnO and Al in Si, a cutoff of 620 eV with finer grids moved the meta-GGAs' change of gap, Fermi level and mass by at most 1%. For Al in 54 atoms of Si, a finer k-mesh moved HSE06's by 3%, 1% and under 1%. The array's shape matters. For 147 dopants in two shapes of cell, scaled to one concentration, r²SCAN's change of gap differed by a median of 0.012 eV (28% of it), and for one in ten by over 0.04 eV, or more than its own size.", "HSE06, a screened hybrid": {"k_mesh": "3×3×3, through Γ", "spin": "It was run without spin.", "outcome": "It gives no free carriers.", "undoped_gap_eV": 1.496, "conduction_edge": {"shift_eV": 0.138, "weight_kept_percent": 94, "on_the_dopant_percent": 5.3, "split_between": [{"shift_eV": 0.069, "weight_percent": 63}, {"shift_eV": 0.302, "weight_percent": 25}]}, "valence_edge": {"note": "It isn't well defined, since the dopant spreads its weight over levels that lie well apart.", "split_between": [{"shift_eV": -0.626, "weight_percent": 20}, {"shift_eV": 0.534, "weight_percent": 77}]}, "gap_between_the_cell's_filled_and_empty_bands_at_the_k_points_run_eV": 0.338, "next_valleys": [{"band": "conduction", "at": "0.25 of the way from K to H", "from_the_edge_when_undoped_eV": 0.259, "change_eV": 0.0}, {"band": "valence", "at": "K", "from_the_edge_when_undoped_eV": 0.192, "change_eV": null}], "impurity_bands_in_the_gap": [{"mean_eV": 0.17, "range_eV": [0.06, 0.53], "filled_percent": 0, "on_the_dopant_percent": 19, "on_its_neighbours_percent": 17, "can_hold_electrons": 2}], "energies_looked_at_eV": [-1.2, 3.2]}, "r²SCAN, a meta-GGA": {"k_mesh": "6×6×6, shifted off Γ", "spin": "It was run without spin.", "outcome": "The dopant mixes so strongly with the host's valence band that its holes are neither clearly free nor clearly bound, so they are given no number, Fermi level or mass.", "undoped_gap_eV": 1.136, "conduction_edge": {"shift_eV": 0.135, "weight_kept_percent": 93, "on_the_dopant_percent": 5.3, "split_between": [{"shift_eV": 0.08, "weight_percent": 65}, {"shift_eV": 0.278, "weight_percent": 23}]}, "valence_edge": {"note": "It isn't well defined, since the dopant spreads its weight over levels that lie well apart.", "split_between": [{"shift_eV": -0.64, "weight_percent": 15}, {"shift_eV": 0.371, "weight_percent": 83}]}, "gap_between_the_cell's_filled_and_empty_bands_at_the_k_points_run_eV": 0.072, "next_valleys": [{"band": "conduction", "at": "0.25 of the way from K to H", "from_the_edge_when_undoped_eV": 0.255, "change_eV": -0.02}, {"band": "valence", "at": "K", "from_the_edge_when_undoped_eV": 0.225, "change_eV": null}]}, "TASK, a meta-GGA made for band gaps": {"k_mesh": "6×6×6, shifted off Γ", "spin": "It was run without spin.", "outcome": "The dopant mixes so strongly with the host's valence band that its holes are neither clearly free nor clearly bound, so they are given no number, Fermi level or mass.", "undoped_gap_eV": 1.395, "conduction_edge": {"shift_eV": 0.126, "weight_kept_percent": 93, "on_the_dopant_percent": 5.1, "split_between": [{"shift_eV": 0.073, "weight_percent": 66}, {"shift_eV": 0.266, "weight_percent": 23}]}, "valence_edge": {"note": "It isn't well defined, since the dopant spreads its weight over levels that lie well apart.", "split_between": [{"shift_eV": -0.59, "weight_percent": 17}, {"shift_eV": 0.408, "weight_percent": 80}]}, "gap_between_the_cell's_filled_and_empty_bands_at_the_k_points_run_eV": 0.117, "next_valleys": [{"band": "conduction", "at": "0.25 of the way from K to H", "from_the_edge_when_undoped_eV": 0.096, "change_eV": 0.012}, {"band": "valence", "at": "K", "from_the_edge_when_undoped_eV": 0.222, "change_eV": null}], "impurity_bands_in_the_gap": [{"mean_eV": 0.05, "range_eV": [-0.11, 0.41], "filled_percent": 1, "on_the_dopant_percent": 20, "on_its_neighbours_percent": 16, "can_hold_electrons": 2}], "dopant's_own_levels": [{"shell": "d", "lies": "in the conduction band", "mean_eV": 2.93, "range_eV": [2.52, 3.22], "filled_percent": 0, "on_the_dopant_percent": 41}], "energies_looked_at_eV": [-1.4, 3.0]}, "LAK, a meta-GGA made for gaps and bonding": {"k_mesh": "6×6×6, shifted off Γ", "spin": "It was run without spin.", "outcome": "The dopant mixes so strongly with the host's valence band that its holes are neither clearly free nor clearly bound, so they are given no number, Fermi level or mass.", "undoped_gap_eV": 1.201, "conduction_edge": {"shift_eV": 0.139, "weight_kept_percent": 94, "on_the_dopant_percent": 5.4, "split_between": [{"shift_eV": 0.085, "weight_percent": 66}, {"shift_eV": 0.28, "weight_percent": 23}]}, "valence_edge": {"note": "It isn't well defined, since the dopant spreads its weight over levels that lie well apart.", "split_between": [{"shift_eV": -0.659, "weight_percent": 15}, {"shift_eV": 0.381, "weight_percent": 83}]}, "gap_between_the_cell's_filled_and_empty_bands_at_the_k_points_run_eV": 0.097, "next_valleys": [{"band": "conduction", "at": "0.25 of the way from K to H", "from_the_edge_when_undoped_eV": 0.263, "change_eV": -0.016}, {"band": "valence", "at": "K", "from_the_edge_when_undoped_eV": 0.223, "change_eV": null}]}}, "repeat_in_a_second_code": {"method": "This case was drawn to be run in PBEsol in both VASP and Quantum ESPRESSO 7.5 (PseudoDojo's norm-conserving potentials, at 90 Ry), on the same structure and k-points. That tests the programs and potentials, and not the functional or our unfolding, since both take VASP's weights. Nor are these strains predictions, as the atoms aren't at rest in PBEsol.", "linear_strain_over_the_dopants'_density_ang3": {"VASP": 0.52, "Quantum ESPRESSO": 0.47, "difference_percent": -10}}, "run_times": ["PBEsol bands of the doped cell in Quantum ESPRESSO (24 atoms): 342 s on 32 vCPUs (Intel Xeon).", "PBEsol bands of the undoped cell in Quantum ESPRESSO (24 atoms): 310 s on 32 vCPUs (Intel Xeon)."]}